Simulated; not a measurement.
{"formula": "LaZnIn2", "space_group": "Cmcm", "property": "orbital make-up of the electronic states", "method": {"name": "r²SCAN, with Löwdin's projections of the states", "program": "our DFT code", "known_error": "In our tests on 61 crystals, our DFT code and VASP agreed within 0.05 eV on a centre and 1 point on a share nine times in ten, but another choice of orbitals often changes a share by 10 to 60% of itself, and typically moves a centre by 0.1 eV, or by 0.3 for an early metal's d and 0.7 for a metal's p."}, "notes": ["Our DFT code projects the states on free atoms' orbitals, made orthogonal by Löwdin's method, and our own script averages over energy, so counts and shares are approximate.", "A shell's centre is the mean energy of the middle 80% of its filled states, over all its element's atoms, and its marks are the means around their 10% and 90% points. Its count includes its share of the bonds, so a formally empty shell has one too.", "In our tests against measurement (in arXiv:1505.05245 and arXiv:2007.11150), r²SCAN put the d states of Zn and Cd 1.6 to 3.2 eV too high.", "Energies are from the Fermi level, and states are counted down to −12 eV, or −17 for La 5d, Zn 3d, In 5s and In 5p. A shell may have gaps between its marks, so its centre is a mean and needn't be a level. Weight in a distant band can pull a mark far out, and the centre too.", "Densities of states are of both spins, and are converged to about 5%, except beside narrow peaks and in dips. Those at the Fermi level are averaged over about 0.1 eV, so beside a steep edge they take in its tail.", "The rest of the states lies in shells that aren't named, such as most elements' outer s, or in no orbital, as between the atoms. Most metals' empty p shells aren't projected on, so their neighbours' counts and shares take in part of that weight.", "The d shell of La is wide enough to take in part of the neighbours' states, so its weight in the filled states and at the Fermi level can be too high.", "The f shell of La is empty in the free atom, so its count is mixed in from other states, and its weight in the filled states and at the Fermi level depends much on the projection.", "These states are calculated without spin–orbit coupling, which would split In 5p."], "structure": {"cell": {"a": 4.672, "b": 11.456, "c": 7.425}, "sites": [["La", "4c", 0, 0.0873, 0.25], ["Zn", "4c", 0, 0.7997, 0.25], ["In", "8f", 0, 0.3731, 0.052]], "relaxed_in": "r²SCAN", "starting_structure": "a calculated one from the Alexandria database"}, "values": {"filled_shells": {"La 5d": {"electrons_per_atom": 2.4, "centre_eV": -2.16, "lower_mark_eV": -6.2, "upper_mark_eV": -0.3}, "La 4f": {"electrons_per_atom": 0.1, "centre_eV": -1.46, "lower_mark_eV": -4.1, "upper_mark_eV": -0.2}, "Zn 3d": {"electrons_per_atom": 9.9, "centre_eV": -7.62, "lower_mark_eV": -7.8, "upper_mark_eV": -7.5}, "In 5s": {"electrons_per_atom": 1.2, "centre_eV": -5.73, "lower_mark_eV": -8.2, "upper_mark_eV": -2.0}, "In 5p": {"electrons_per_atom": 2.3, "centre_eV": -2.7, "lower_mark_eV": -6.5, "upper_mark_eV": -0.7}}, "states_at_the_fermi_level_per_eV_per_atom": 0.47, "mean_states_per_eV_per_atom_in_ranges_from_the_fermi_level": {"−1.5 to 0 eV": 0.49, "−0.3 to 0 eV": 0.46, "0 to 0.3 eV": 0.48, "0 to 1.5 eV": 0.68}, "shares_at_the_fermi_level_percent": {"La 5d": 46, "In 5p": 33, "In 5s": 8, "La 4f": 5, "Zn 3d": 1, "the rest": 7}, "states_at_the_fermi_level_per_eV_per_atom_of_its_element": {"La 5d": 0.87, "La 4f": 0.1, "Zn 3d": 0.014, "In 5s": 0.072, "In 5p": 0.31}}, "ground_state": {"method": "r²SCAN", "program": "our DFT code", "energy_above_hull_meV_per_atom": 101, "magnetic_order": "none"}, "notes_on_the_results": {"notes": ["Within 1.5 eV of the Fermi level the density of states, per eV and atom and averaged over about 0.1 eV, is highest (1.33) at the upper end of that range. Within 1.5 eV of the Fermi level it is lowest (0.37) at +0.40 eV."]}, "run_times": {"this_property": ["Our DFT code, r²SCAN single point with density of states (8 atoms, 320 k-points, 2,025-point k-mesh for the density of states): 37 s on 16 vCPUs (Intel Xeon)."]}}